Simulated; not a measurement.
{"subject": "4H-SiC with B on 1.56% of the Si sites (7.6×10²⁰ cm⁻³)", "series": ["Dopants on 1.56% of the Si sites of 4H-SiC (7.6×10²⁰ cm⁻³)", "B on Si in 4H-SiC"], "host": {"name": "4H-SiC", "space_group": "P6_3mc", "conventional_vectors_ang": {"a": [1.539, -2.665, 0.0], "b": [-3.078, 0.0, 0.0], "c": [0.0, 0.0, -10.077]}, "about": "Its lattice was relaxed beforehand in our DFT code, with r²SCAN.", "conduction_edge_at": "M", "valence_edge_at": "Γ"}, "cell": {"about": "One neutral dopant in a periodic cell with the undoped lattice, so the dopants form an ordered array, all of them substitutional, with no pairs, clusters or compensating defects. It doesn't show whether so much can be dissolved, or how much of it would be active in a real sample. In particular, one neutral dopant can't form a negative DX centre by taking another's electron.", "formula": "Si63C64B", "nearest_dopants_apart_ang": 10.1, "vectors_ang": [[0.0, 0.0, 10.077], [12.311, 0.0, 0.0], [-6.156, 10.662, 0.0]]}, "structure": {"method": "r²SCAN in VASP 6.6.1 (our patched build), on a k-mesh of 3×3×3, through Γ, with our own optimiser. PBEsol first relaxed 12 starts with no symmetry in a cell of 72 atoms: the dopant on each of the 2 distinct sites, and on the best one or two, with its neighbours moved out or in, with a bond broken in either of two ways, and shaken. r²SCAN then relaxed the lowest few there, each with the symmetry that it nearly had, and the best once more with no symmetry and a bond stretched. The lowest, and up to three others that might be lower at this concentration, were then relaxed in this cell. A form with less symmetry is taken only if it's lower by about 0.03 eV. In r²SCAN, a dopant whose valence differs from the replaced atom's began with a moment, and unless one is given lost it, or was lower without it. A hybrid's own relaxation, which wasn't run, might trap a carrier that this leaves free.", "site": "Si 2b, beside 4 C (hexagonal)", "point_group": "3m", "keeps_the_site's_symmetry": true, "dopant's_move_ang": 0.0, "bonds_ang": ["C 1.769", "C 1.769", "C 1.769", "C 1.771"], "the_replaced_atom's_bonds_ang": ["C 1.886", "C 1.886", "C 1.886", "C 1.895"], "atoms_near_the_dopant_ang": ["B 0.000 0.000 0.000", "C 1.442 0.833 -0.597", "C -1.442 0.833 -0.597", "C 0.000 -1.665 -0.597", "C 0.000 0.000 1.771", "Si 1.513 0.874 2.478", "Si -1.513 0.874 2.478", "Si 0.000 -1.747 2.478", "Si -1.516 2.627 -0.006", "Si 1.516 -2.627 -0.006", "Si 3.033 0.000 -0.006", "Si 1.516 2.627 -0.006", "Si -3.033 0.000 -0.006", "Si -1.516 -2.627 -0.006", "Si 1.517 0.876 -2.484", "Si -1.517 0.876 -2.484", "Si 0.000 -1.752 -2.484", "C 0.000 3.553 -0.638", "C 3.077 -1.776 -0.638", "C -3.077 -1.776 -0.638", "C -1.537 2.666 1.889", "C 1.540 -2.664 1.889", "C 3.077 -0.002 1.889", "C 1.537 2.666 1.889", "C -3.077 -0.002 1.889", "C -1.540 -2.664 1.889", "C 1.537 -0.888 -3.151", "C 0.000 1.775 -3.151", "C -1.538 -0.888 -3.151"], "other_forms": [{"energy_over_it_eV": 0.03, "site": "Si 2a, beside 4 C (quasi-cubic)", "point_group": "3m", "keeps_the_site's_symmetry": true, "dopant's_move_ang": 0.02, "bonds_ang": ["C 1.750", "C 1.769", "C 1.769", "C 1.769"]}], "notes": ["Another site or form lies close, and the other methods might prefer it."]}, "lattice_strain": {"method": "r²SCAN in VASP 6.6.1 (our patched build): the doped cell's stress, less the undoped cell's and corrected for the plane waves' cutoff and the forces left on its atoms, over the host's stiffness. This is the strain that would free the cell, to first order, averaged over the dopant's orientations. It includes the free carriers' own effect. The bands below are at the undoped lattice, and the gap's further change is the undoped host's under this strain, in r²SCAN.", "known_error": "Against measured lattices, for 17 dopants in Si, Ge, diamond, GaAs, GaSb and two oxides, the median error in the strain over the dopants' density was 0.25 Å³, or 9%, with every sign right, which passed our check. In those oxides, Nb's in SrTiO₃ was 1% too large, and Sn's in In₂O₃ 37% too small. It has no layered host.", "mean_linear_strain_percent": -0.158, "by_axis_percent": {"across c": -0.175, "along c": -0.122}, "linear_strain_over_the_dopants'_density_ang3": -2.09, "gap's_further_change_eV": -0.001}, "bands": {"method": "Each method is a self-consistent run in VASP 6.6.1 (our patched build) on the structure above, with a Gaussian smearing of 0.08 eV and no spin–orbit coupling. Our own script unfolds its orbitals by projecting them on the host's Bloch states. A doped cell's band edge is where most of the weight of the host's edge state has gone, so the dopant's own states may lie in the gap beyond it. Where the dopant splits degenerate states, an edge or valley is the mean of those that fold onto one k-point of the cell. Changes are from the same cell with no dopant, and an edge's own shift is against the mean potential at the cores of the host's atoms beyond the dopant's neighbours. A share on an atom is that of the weight within all the atoms' spheres. Carriers count as free where over half of their orbital (or 35%, if that gives a whole number of them) lies on the host's few states nearest the edge, or nearly all on its nearest dozen, and the edge itself holds some. Two filled orbitals that share one such state evenly count as one. The plane waves reach 430 eV, with the PAW files B_GW, C_GW and Si_GW. The undoped host's Fermi surface for that many carriers comes from fine k-meshes of its primitive cell, in the same method, at 0 K, and gives the rigid bands' values. The unfolded band's shift and slope at 2 pairs of k-points then give the values with the dopant, and those with the same carriers in a uniform background in its place. Those points lie away from the array's Bragg planes, on HSE06's surface for the nearest of 0.5, 1, 2 or 3 carriers in the cell. An ordered array also slows an orbital just by mixing in the host's states that it folds nearby, as a random alloy wouldn't. So the slope is divided by that which the same mixture of up to 14 of the nearest would have in the rigid bands. The Fermi level and the edges keep the array's repulsion between those states, except among nearly level ones, whose mean is taken. The optical mass is ne²/ε₀ωp², with ωp unscreened, so a measured plasma edge lies lower by about √ε∞. It has no enhancement by phonons. None of these functionals has the carriers' dynamical screening, which narrows a real doped crystal's gap, and only the hybrid has part of their exchange. The array folds host states near the valence edge onto each other, and the dopant's self-consistent potential mixes them. The scattering potential is the root-mean-square matrix element between those that first become nearly level, about 0.14 eV from the edge and 0.59 Å⁻¹ apart, times the cell's volume. Where a second band is nearly level at the same wavevector, the mean includes the element with it too, which may be zero by symmetry. In the Born approximation the rate of scattering between them goes as its square. It isn't a mobility, and says nothing of scattering between other states. It's left out where the dopant mixes them strongly with further levels.", "known_error": "The masses missed our check against measured plasma energies: for 10 pairs of host and dopant, HSE06's median error was 32%, and the meta-GGAs' 19 to 34%. In HSE06, Mo in In₂O₃ got no mass, and counts as a miss. P in Ge was within 1%, Sn in In₂O₃ about 10% too light, C in GaAs 45% too heavy, and Nb in SrTiO₃ 65% too light. Two labs' masses for Al in ZnO themselves differ by a factor of 1.8. The rise of the absorption edge, or of the Fermi level over the valence edge, missed our check: for 10 donors in oxides and GaN, HSE06's was always above the measured one, by a median of 0.24 eV, or 82%, and the meta-GGAs' by 0.23 to 0.29 eV. It had the right order in 39 of the 41 pairs of one lab's samples that differ by over 0.05 eV. The gap's narrowing by carriers missed our check: for Si in β-Ga₂O₃ and Zn in GaAs, HSE06 gave only about 12% of that inferred from measurements, and the meta-GGAs about 5%. In our tests on F in ZnO and Al in Si, a cutoff of 620 eV with finer grids moved the meta-GGAs' change of gap, Fermi level and mass by at most 1%. For Al in 54 atoms of Si, a finer k-mesh moved HSE06's by 3%, 1% and under 1%. The array's shape matters. For 147 dopants in two shapes of cell, scaled to one concentration, r²SCAN's change of gap differed by a median of 0.012 eV (28% of it), and for one in ten by over 0.04 eV, or more than its own size. Between two shapes of cell, for 120 donors and acceptors in r²SCAN, the dopant's effect on the Fermi level differed by a median of 0.006 eV (2% of its depth), and for one in ten by over 0.04 eV (9%). Its effect on the mass differed by under 4% of the mass for nine in ten.", "HSE06, a screened hybrid": {"k_mesh": "2×2×2, shifted off Γ", "spin": "It was run without spin.", "outcome": "Each dopant gives 1 free hole to the host's valence band, or 7.6×10²⁰ cm⁻³.", "undoped_gap_eV": 3.136, "gap_change_eV": -0.078, "conduction_edge": {"shift_eV": 0.066, "weight_kept_percent": 99, "on_the_dopant_percent": 0.1}, "valence_edge": {"shift_eV": 0.144, "weight_kept_percent": 94, "on_the_dopant_percent": 1.2}, "free_holes": {"with_the_dopant": {"fermi_level_below_the_valence_edge_eV": 0.141, "fermi_level_below_the_conduction_edge_eV": 3.198, "optical_mass_in_electron_masses": 1.02, "unscreened_plasma_energy_eV": 1.01}, "undoped_in_a_uniform_background": {"gap_change_eV": -0.021, "fermi_level_below_the_valence_edge_eV": 0.149, "optical_mass_in_electron_masses": 1.02, "unscreened_plasma_energy_eV": 1.01}, "undoped_with_rigid_bands": {"fermi_level_below_the_valence_edge_eV": 0.139, "optical_mass_in_electron_masses": 1.05, "optical_mass_by_axis": {"across c": 1.08, "along c": 1.01}, "unscreened_plasma_energy_eV": 0.995, "states_at_the_fermi_level_per_eV_cm3": 8.2e+21}}, "band_at_the_fermi_surface": {"slope_over_the_undoped_band's": 1.04, "at_each_pair_of_k_points": [1.04, 1.03], "with_only_the_seven_nearest_put_down_to_the_array": 1.03, "with_the_array's_own_slowing": 0.95, "weight_kept_percent": 88, "on_the_dopant_percent": 1.5, "mostly_in_its_shell": "p", "on_the_replaced_atom_when_undoped_percent": 0.4}, "scattering_potential_for_holes_eV_ang3": 90.0}, "r²SCAN, a meta-GGA": {"k_mesh": "4×4×4, shifted off Γ", "spin": "It was run without spin.", "outcome": "Each dopant gives 1 free hole to the host's valence band, or 7.6×10²⁰ cm⁻³.", "undoped_gap_eV": 2.605, "gap_change_eV": -0.035, "conduction_edge": {"shift_eV": 0.063, "weight_kept_percent": 99, "on_the_dopant_percent": 0.1}, "valence_edge": {"shift_eV": 0.098, "weight_kept_percent": 94, "on_the_dopant_percent": 1.1}, "free_holes": {"with_the_dopant": {"fermi_level_below_the_valence_edge_eV": 0.128, "fermi_level_below_the_conduction_edge_eV": 2.698, "optical_mass_in_electron_masses": 1.1, "unscreened_plasma_energy_eV": 0.973}, "undoped_in_a_uniform_background": {"gap_change_eV": 0.019, "fermi_level_below_the_valence_edge_eV": 0.134, "optical_mass_in_electron_masses": 1.1, "unscreened_plasma_energy_eV": 0.973}, "undoped_with_rigid_bands": {"fermi_level_below_the_valence_edge_eV": 0.135, "optical_mass_in_electron_masses": 1.1, "optical_mass_by_axis": {"across c": 1.12, "along c": 1.07}, "unscreened_plasma_energy_eV": 0.974, "states_at_the_fermi_level_per_eV_cm3": 8.5e+21}, "rigid_bands'_change_with_spin_orbit_coupling": {"fermi_level's_depth_eV": 0.004, "optical_mass_percent": 0}}, "band_at_the_fermi_surface": {"slope_over_the_undoped_band's": 1.0, "at_each_pair_of_k_points": [1.0, 1.0], "with_only_the_seven_nearest_put_down_to_the_array": 0.99, "with_the_array's_own_slowing": 0.92, "weight_kept_percent": 88, "on_the_dopant_percent": 1.4, "mostly_in_its_shell": "p", "on_the_replaced_atom_when_undoped_percent": 0.4}, "scattering_potential_for_holes_eV_ang3": 77.0}, "TASK, a meta-GGA made for band gaps": {"k_mesh": "4×4×4, shifted off Γ", "spin": "It was run without spin.", "outcome": "Each dopant gives 1 free hole to the host's valence band, or 7.6×10²⁰ cm⁻³.", "undoped_gap_eV": 2.955, "gap_change_eV": -0.041, "conduction_edge": {"shift_eV": 0.064, "weight_kept_percent": 99, "on_the_dopant_percent": 0.1}, "valence_edge": {"shift_eV": 0.105, "weight_kept_percent": 94, "on_the_dopant_percent": 1.1}, "free_holes": {"with_the_dopant": {"fermi_level_below_the_valence_edge_eV": 0.132, "fermi_level_below_the_conduction_edge_eV": 3.046, "optical_mass_in_electron_masses": 1.04, "unscreened_plasma_energy_eV": 1.0}, "undoped_in_a_uniform_background": {"gap_change_eV": 0.02, "fermi_level_below_the_valence_edge_eV": 0.138, "optical_mass_in_electron_masses": 1.04, "unscreened_plasma_energy_eV": 0.999}, "undoped_with_rigid_bands": {"fermi_level_below_the_valence_edge_eV": 0.138, "optical_mass_in_electron_masses": 1.04, "optical_mass_by_axis": {"across c": 1.07, "along c": 0.988}, "unscreened_plasma_energy_eV": 1.0, "states_at_the_fermi_level_per_eV_cm3": 8.1e+21}}, "band_at_the_fermi_surface": {"slope_over_the_undoped_band's": 1.0, "at_each_pair_of_k_points": [1.0, 1.0], "with_only_the_seven_nearest_put_down_to_the_array": 0.99, "with_the_array's_own_slowing": 0.91, "weight_kept_percent": 88, "on_the_dopant_percent": 1.3, "mostly_in_its_shell": "p", "on_the_replaced_atom_when_undoped_percent": 0.4}, "scattering_potential_for_holes_eV_ang3": 82.0}, "LAK, a meta-GGA made for gaps and bonding": {"k_mesh": "4×4×4, shifted off Γ", "spin": "It was run without spin.", "outcome": "Each dopant gives 1 free hole to the host's valence band, or 7.6×10²⁰ cm⁻³.", "undoped_gap_eV": 3.008, "gap_change_eV": -0.04, "conduction_edge": {"shift_eV": 0.063, "weight_kept_percent": 99, "on_the_dopant_percent": 0.1}, "valence_edge": {"shift_eV": 0.103, "weight_kept_percent": 94, "on_the_dopant_percent": 1.2}, "free_holes": {"with_the_dopant": {"fermi_level_below_the_valence_edge_eV": 0.13, "fermi_level_below_the_conduction_edge_eV": 3.098, "optical_mass_in_electron_masses": 1.09, "unscreened_plasma_energy_eV": 0.978}, "undoped_in_a_uniform_background": {"gap_change_eV": 0.02, "fermi_level_below_the_valence_edge_eV": 0.137, "optical_mass_in_electron_masses": 1.09, "unscreened_plasma_energy_eV": 0.979}, "undoped_with_rigid_bands": {"fermi_level_below_the_valence_edge_eV": 0.137, "optical_mass_in_electron_masses": 1.09, "optical_mass_by_axis": {"across c": 1.11, "along c": 1.04}, "unscreened_plasma_energy_eV": 0.98, "states_at_the_fermi_level_per_eV_cm3": 8.4e+21}}, "band_at_the_fermi_surface": {"slope_over_the_undoped_band's": 1.0, "at_each_pair_of_k_points": [1.0, 0.99], "with_only_the_seven_nearest_put_down_to_the_array": 0.99, "with_the_array's_own_slowing": 0.91, "weight_kept_percent": 87, "on_the_dopant_percent": 1.5, "mostly_in_its_shell": "p", "on_the_replaced_atom_when_undoped_percent": 0.4}, "scattering_potential_for_holes_eV_ang3": 81.0}, "agreement": "The methods agree on the number of free carriers. At the undoped lattice the gap narrows in HSE06, r²SCAN, TASK and LAK. Against the rigid bands', the optical mass changes by no more than 8% in HSE06, r²SCAN, TASK and LAK."}, "run_times": ["PBEsol relaxation of a doped cell in VASP, 12 runs (72 atoms): 201 to 566 s each on 8 vCPUs (AMD EPYC, Intel Xeon).", "r²SCAN relaxation of a doped cell in VASP, 5 runs (72 to 128 atoms): 752 to 1,327 s each on 32 vCPUs (AMD EPYC).", "r²SCAN bands of the doped cell in VASP (128 atoms): 929 s on 32 vCPUs (AMD EPYC).", "r²SCAN stress of the doped cell in VASP (128 atoms): 1,333 s on 32 vCPUs (AMD EPYC).", "r²SCAN stress of the undoped cell in VASP (128 atoms): 677 s on 32 vCPUs (AMD EPYC).", "r²SCAN bands of the undoped cell in VASP (128 atoms): 928 s on 32 vCPUs (AMD EPYC).", "r²SCAN bands of the undoped cell with carriers in a uniform background in VASP (128 atoms): 937 s on 32 vCPUs (AMD EPYC).", "TASK bands of the doped cell in VASP (128 atoms): 850 s on 32 vCPUs (AMD EPYC).", "TASK bands of the undoped cell in VASP (128 atoms): 501 s on 32 vCPUs (Intel Xeon).", "TASK bands of the undoped cell with carriers in a uniform background in VASP (128 atoms): 622 s on 32 vCPUs (Intel Xeon).", "LAK bands of the doped cell in VASP (128 atoms): 1,134 s on 32 vCPUs (Intel Xeon).", "LAK bands of the undoped cell in VASP (128 atoms): 839 s on 32 vCPUs (AMD EPYC).", "LAK bands of the undoped cell with carriers in a uniform background in VASP (128 atoms): 859 s on 32 vCPUs (AMD EPYC).", "HSE06 bands of the doped cell in VASP (128 atoms): 6,538 s on 32 vCPUs (AMD EPYC).", "HSE06 bands of the undoped cell in VASP (128 atoms): 6,507 s on 32 vCPUs (AMD EPYC).", "HSE06 bands of the undoped cell with carriers in a uniform background in VASP (128 atoms): 4,627 s on 32 vCPUs (AMD EPYC)."]}